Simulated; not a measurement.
{"property": "core-level binding energies and their shifts (XPS)", "surface": "amorphous InGaZnO₄ with 6.9 OH per nm²", "species": "GaEt3 (triethylgallium), adsorbed whole. Its Ga is bonded to 1 O of the surface.", "structure_from": "r²SCAN+rVV10 in our DFT code relaxed it, after a search with a learned potential. It's the lowest structure found in which the adsorbate stays whole, and its reactions, which may lead lower, weren't searched for. In that functional it lies at -1.56 eV from the clean slab and the free adsorbate.", "series": ["Core levels after adsorption of compounds of Ga on amorphous InGaZnO₄ with 6.9 OH per nm², changing the ligands", "Core levels after adsorption of the compounds MEt3 on amorphous InGaZnO₄ with 6.9 OH per nm², changing the central atom M", "Core levels after adsorption of GaEt3 on hydroxylated amorphous oxides, changing the oxide"], "slab": "The slab was cut from a glass that the learned potential PET-MAD-S 1.6 quenched from the melt, and that r²SCAN+rVV10 relaxed to zero stress. Its lower part is held, and carries three split water molecules. That potential placed the water, and annealed the slab, and r²SCAN+rVV10 then chose among several forms. Here its cell has 55 O, 12 Zn, 12 In, 13 Ga, 29 H and 6 C in all, on 1.16 nm², which makes 0.86 of the added species per nm². This is one patch of 1.2 nm² of one glass, whose sites differ from each other and from other patches'. The clean face is metastable, as a rearranged form of a slab of 105 atoms lies about 0.4 eV lower in r²SCAN+rVV10.", "definition": "A binding energy is the energy that takes one electron out of that atom's core shell, with the other electrons relaxed and the nuclei held, as in the main line of an X-ray photoelectron spectrum (XPS). It counts from the clean face's vacuum level, with the substrate's own lines held where they are on the clean face, as spectra are aligned in practice. A measured spectrum counts from the sample's Fermi level, and so lies several eV lower, so it's the distances between the lines here, the substrate's included, that compare with one. A shift is this line less the other, so that a positive one is a higher binding energy. Its initial-state part is the change in the depth of the shell's Kohn–Sham level without a hole, and its final-state part is the rest, which is negative where the hole is better screened. Satellites, multiplets and vibrations are left out.", "method": "Plane-wave PAW DFT in VASP 6.6.1, in r²SCAN, HSE06 and PBEsol, all on that one structure, with a cutoff of 450 eV, real-space projectors, Gaussian smearing of 0.05 eV, the Γ point, and the Coulomb kernel cut off across the vacuum. The PAW files are O, Zn, In_d, Ga_d, H and C. Each energy is the difference of two self-consistent total energies, with and without the hole (ΔSCF). The hole is spherical and has no spin, and the rest of the core is frozen. The runs have no spin. The electron leaves the slab. Our own classical correction turns the thin slab, with a hole in every cell, into a thick solid with one hole. It treats the hole as a charge in a layered dielectric (after Komsa and Pasquarello, Phys. Rev. Lett. 110, 095505, 2013), whose permittivity is the slab's own answer to a field in r²SCAN. With a hole the bands' fillings are held, with few or no empty bands, so VASP's warnings of too few bands and of their order are expected. The energy is minimised until a step gains under 3 meV, or for at most 16 steps (twice, if those still gain over 30), in PBEsol from the ground state's orbitals, and then in each other functional from the last one's. That aims at the state which grows out of the ground state, though where the hole pulls an empty level down, electrons can drift into it. Charges are Bader's, from critic2, and count the hole's own. They're only a rough guide to a shift, since a hole makes its atom's basin swell, and the border between two atoms of one element moves easily. So a species' gain of Bader electrons overstates what the hole draws from the slab, most of all where its atom is bonded to the surface. A bond here is a distance within about 0.4 Å of the sum of two covalent radii.", "scale": "The calculation gives only differences, so each functional is made to match one measured line of each element, which no shift depends on: Ga 2p3/2 at 1116.4 eV from the Fermi level in gallium (as given by the X-Ray Data Booklet), with HSE06 made to match r²SCAN on GaMe3 gas instead; C 1s at 290.84 eV in CH4 gas (as given by Wang and Chong, 2025); O 1s at 539.9 eV in H2O gas (as given by Ozaki et al., 2016); In 3d5/2 at 443.9 eV from the Fermi level in indium (as given by the X-Ray Data Booklet), with HSE06 made to match r²SCAN on InMe3 gas instead; Zn 2p3/2 at 1021.8 eV from the Fermi level in zinc (as given by the X-Ray Data Booklet), with HSE06 made to match r²SCAN on ZnMe2 gas instead. ", "known_errors": "Our lab check was on OH, water and small molecules on oxides, half of them on TiO₂. r²SCAN missed 14 measured shifts between two lines of one element in one sample by 0.30 eV on average, or 11% of their mean size (HSE06 by 0.31 eV and PBEsol by 0.29 eV), and by 1.1 at most, and had the right sign in 14 of the 14 of 0.2 eV or more. It missed 4 distances between lines of unlike elements by 0.34 eV on average, or 0.16% (HSE06 by 0.26 eV and PBEsol by 0.53 eV), and by 0.5 at most. That met our own marks. It had no case like this one, with such a species on this sort of substrate, so these values' errors may be larger. The scale of Ga, In and Zn is set in a metallic crystal, and carries over to other materials less well. On such scales r²SCAN's binding energies of gases were off from measurements by -0.1 to +0.1 eV for Sn, -1.2 to -0.3 eV for Ti, -1.1 to -0.3 eV for Cr, +0.3 to +0.4 eV for Fe and +0.2 to +0.9 eV for Co (at most 0.3%), and no other element was tested. A distance between such a line and another element's has that error too, and shifts between like compounds should be surer. On the molecules by which we chose the PAW files, r²SCAN's shifts differed on average from those of all-electron PySCF, whose whole core relaxes, by 0.04 eV for Ga (2%; 4 molecules; 0.29 eV in the final-state part alone), 0.05 eV for C (1%; 10 molecules; 0.03 eV in the final-state part alone), 0.03 eV for O (2%; 8 molecules; 0.05 eV in the final-state part alone), 0.04 eV for In (2%; 3 molecules; 0.08 eV in the final-state part alone) and 0.14 eV for Zn (6%; 3 molecules; 0.29 eV in the final-state part alone). In tests on a few insulators and semiconductors, a line moved by 0.03 eV on average and 0.16 at most with the holes twice as far apart, at the same coverage (21 holes, in PBEsol); by 0.03 eV on average and 0.10 at most with a thicker slab (9 holes, in PBEsol); by 0.01 eV on average and 0.08 at most with a finer k-mesh (15 holes, in PBEsol); by 0.03 eV on average and 0.13 at most with a cutoff of 600 eV and exact projectors (9 holes, in r²SCAN). Between our thin slabs of one compound, the distance of the substrate's own lines from each other varies by up to about 0.4 eV (0.7 in SrTiO₃). No shift of a surface species from a free molecule was checked against measurements, and such a one also has the error of the face's vacuum level. The lines are for this coverage, and include the field of the species in the other cells. In three PBEsol tests outside metals, a quarter of the coverage moved a line by 0.14 to 0.37 eV, or 14 to 27% of the species' change to the vacuum level. A line also depends on its structure: bonds 0.02 Å shorter moved one molecule's Hf 4f by 0.22 eV.", "substrate": {"about": "Its own lines are of a hole on one atom near the clean slab's middle, which is only 5 Å under its outermost atoms, moved by their initial-state shifts to the mean of that element's atoms there.", "binding_energy_eV": {"In 3d5/2": {"r²SCAN": 448.97, "HSE06": 449.05, "PBEsol": 448.82}, "Ga 2p3/2": {"r²SCAN": 1121.72, "HSE06": 1121.84, "PBEsol": 1121.49}, "Zn 2p3/2": {"r²SCAN": 1025.85, "HSE06": 1025.97, "PBEsol": 1025.75}, "O 1s": {"r²SCAN": 534.55, "HSE06": 534.54, "PBEsol": 534.64}}, "standard_deviation_of_those_atoms'_levels_in_r²SCAN_eV": {"In": 0.35, "Ga": 0.36, "Zn": 0.21, "O": 0.43}, "electronic_permittivity_in_the_slab's_middle_in_r²SCAN": 4.0, "change_of_the_vacuum_level_from_the_clean_face's_in_r²SCAN_eV": 0.25}, "lines": [{"line": "Ga 2p3/2", "atom": "Ga1", "which_is": "Ga in GaEt3, bonded to 3 C, and to O of the surface", "atoms_like_it_with_itself": 1, "bond_lengths_ang": {"C": [1.99, 1.99, 2.01], "surface O": [2.07]}, "height_over_the_clean_face's_outermost_heavy_atom_ang": 1.7, "binding_energy_eV": {"r²SCAN": 1120.81, "HSE06": 1120.85, "PBEsol": 1120.64}, "shifts": [{"from": "the substrate's own line", "eV": {"r²SCAN": -0.91, "HSE06": -1.0, "PBEsol": -0.85}, "initial-state_part_in_r²SCAN_eV": -0.81, "final-state_part_in_r²SCAN_eV": -0.1}, {"from": "free GaEt3's Ga bonded to 3 C", "eV": {"r²SCAN": -1.96, "HSE06": -1.92, "PBEsol": -2.03}, "initial-state_part_in_r²SCAN_eV": -1.04, "final-state_part_in_r²SCAN_eV": -0.92}], "in_r²SCAN": {"bader_charge_without_and_with_the_hole_e": [1.32, 1.58], "species'_gain_of_bader_electrons_with_the_hole": 0.13, "correction_for_the_hole's_images_already_included_eV": 3.16}}, {"line": "C 1s", "atom": "C2", "which_is": "C in GaEt3, bonded to 2 H, C and Ga", "atoms_like_it_with_itself": 3, "bond_lengths_ang": {"H": [1.09, 1.1], "C": [1.53], "Ga": [1.99]}, "height_over_the_clean_face's_outermost_heavy_atom_ang": 1.6, "binding_energy_eV": {"r²SCAN": 288.15, "HSE06": 288.22, "PBEsol": 288.21}, "shifts": [{"from": "free GaEt3's C bonded to 2 H, C and Ga", "eV": {"r²SCAN": -1.33, "HSE06": -1.3, "PBEsol": -1.4}, "initial-state_part_in_r²SCAN_eV": -0.48, "final-state_part_in_r²SCAN_eV": -0.85}], "in_r²SCAN": {"bader_charge_without_and_with_the_hole_e": [-0.34, -1.15], "species'_gain_of_bader_electrons_with_the_hole": 0.08, "range_of_the_like_atoms'_initial-state_shifts_from_this_one_eV": [-0.08, 0.19], "correction_for_the_hole's_images_already_included_eV": 3.16}}, {"line": "C 1s", "atom": "C3", "which_is": "C in GaEt3, bonded to 3 H and C", "atoms_like_it_with_itself": 3, "bond_lengths_ang": {"H": [1.09, 1.1, 1.1], "C": [1.53]}, "height_over_the_clean_face's_outermost_heavy_atom_ang": 2.2, "binding_energy_eV": {"r²SCAN": 289.22, "HSE06": 289.28, "PBEsol": 289.16}, "shifts": [{"from": "free GaEt3's C bonded to 3 H and C", "eV": {"r²SCAN": -1.1, "HSE06": -1.06, "PBEsol": -1.19}, "initial-state_part_in_r²SCAN_eV": -0.08, "final-state_part_in_r²SCAN_eV": -1.02}], "in_r²SCAN": {"bader_charge_without_and_with_the_hole_e": [0.01, -1.09], "species'_gain_of_bader_electrons_with_the_hole": 0.08, "range_of_the_like_atoms'_initial-state_shifts_from_this_one_eV": [0.0, 0.11], "correction_for_the_hole's_images_already_included_eV": 3.22}}, {"line": "O 1s", "atom": "O4", "which_is": "surface O bonded to H and Ga, and to Ga of the species", "atoms_like_it_with_itself": 1, "bond_lengths_ang": {"H": [0.98], "Ga": [1.82], "species Ga": [2.07]}, "hydrogen_bonds": ["donated to O, 1.85 Å from the H"], "height_over_the_clean_face's_outermost_heavy_atom_ang": -0.2, "binding_energy_eV": {"r²SCAN": 536.68, "HSE06": 536.7, "PBEsol": 536.62}, "shifts": [{"from": "the substrate's own line", "eV": {"r²SCAN": 2.13, "HSE06": 2.16, "PBEsol": 1.97}, "initial-state_part_in_r²SCAN_eV": 0.93, "final-state_part_in_r²SCAN_eV": 1.2}], "in_r²SCAN": {"bader_charge_without_and_with_the_hole_e": [-1.33, -0.83], "correction_for_the_hole's_images_already_included_eV": 2.93}}], "agreement_of_the_functionals": {"shifts_whose_sign_they_agree_on": 5, "shifts_whose_sign_they_disagree_on": 0, "their_mean_span": "0.14 eV, or 9% of the shifts' mean size"}, "clean_face's_top_atoms'_binding_energies_in_r²SCAN_eV": ["O bonded to H, Ga and In, 2.7 Å deep: 535.99", "O bonded to H, Ga and In, 0.3 Å deep: 537.20", "Ga bonded to 4 O, 2.0 Å deep: 1121.90", "Ga bonded to 4 O, 2.5 Å deep: 1122.23", "O bonded to H and Ga, 0.0 Å deep: 536.09", "O bonded to H and Ga, 0.4 Å deep: 536.46", "O bonded to H and 2 Zn, 1.8 Å deep: 536.45", "O bonded to H, In and Zn, 0.5 Å deep: 535.83", "Ga bonded to 5 O, 1.8 Å deep: 1122.26"], "structure": {"about": "In Å, with z along the outward normal. The atoms with lines are numbered, and the rest of the species and the slab's nearest atoms follow.", "cell_ang": [[10.829, 0.0, 0.0], [0.318, 10.751, 0.0], [0.0, 0.0, 26.0]], "atoms": ["Ga1 0.00 0.00 0.00", "C2 -1.83 -0.77 -0.09", "C3 1.44 2.53 0.49", "O4 0.03 0.84 -1.89", "C 0.32 1.66 1.06", "H 1.65 3.41 1.12", "H 2.38 1.98 0.38", "H 1.17 2.90 -0.50", "H -0.60 2.24 1.14", "H 0.57 1.36 2.09", "C 1.21 -2.60 -0.83", "C 1.56 -1.24 -0.23", "H 0.62 -2.50 -1.75", "H 2.08 -3.22 -1.06", "H 0.58 -3.17 -0.14", "H 2.06 -1.37 0.74", "H 2.29 -0.71 -0.86", "C -2.84 0.18 -0.75", "H -2.88 1.14 -0.22", "H -2.55 0.42 -1.78", "H -3.86 -0.21 -0.77", "H -1.79 -1.73 -0.62", "H -2.17 -1.02 0.93", "H -0.42 1.71 -1.88", "Ga 1.57 1.00 -2.85", "H 4.20 -1.22 -1.24", "H -3.16 -1.55 -2.28", "H 2.17 -6.22 -1.11", "H -0.81 4.12 -1.49", "O -0.32 -2.46 -4.21", "Ga 1.49 -2.08 -4.22", "O 3.36 1.27 -2.30", "O 4.79 -1.18 -2.01", "O -0.90 3.47 -2.19", "O -3.30 -2.24 -2.94", "O 2.83 -3.32 -3.80", "O 2.21 -0.49 -3.71", "O 2.76 -6.13 -1.86", "O 1.48 2.54 -3.86", "Zn 2.31 -5.10 -3.45", "H 4.58 -5.00 -1.68", "H -3.52 3.34 -2.64", "Ga 4.13 -0.08 -3.46", "Zn 3.40 3.01 -2.98", "Ga 0.11 3.78 -3.69", "H 5.81 1.85 -3.90"]}, "run_times": ["the ground state of a slab in VASP, in PBEsol and then r²SCAN and then HSE06, with its answer to a field (127 atoms): 2,064 s on 16 vCPUs (AMD EPYC).", "a core hole of a slab in VASP, in PBEsol and then r²SCAN and then HSE06, 4 runs (127 atoms): 939 to 2,004 s each on 16 vCPUs (AMD EPYC, Intel Xeon)."]}